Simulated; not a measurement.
{"formula": "Ta2NiSe5", "space_group": "Cmcm", "property": "electric field gradients and quadrupole couplings", "method": {"name": "r²SCAN+rVV10", "program": "our DFT code", "known_error": "In our tests on 74 crystals, 83 quadrupole couplings of various elements lay typically 10% from the measured ones, and within 25% four times in five, though small ones can be far off."}, "notes": ["The gradients are for atoms at rest. Vzz is the tensor's principal value of largest size. A coupling is the size of eQVzz/h, for the isotope's tabulated quadrupole moment Q (Stone, IAEA, INDC(NDS)-0833, 2021). A site's number counts its element's sites in the structure's order.", "Spin–orbit coupling is left out, which can move the gradients at and beside Ta. In our tests it moved some heavy elements' by next to nothing, and Bi's in Bi₂Se₃ by over half.", "The gradient at Ni is less sure than the known error says. In our repeats of gradients over 0.3 × 10²¹ V/m² that passed our other checks, our DFT code's and VASP's sizes differed by over a quarter at 17 of 48 sites of Ni and 12 of 44 of Ir, against 4% of all others."], "caution": "Some of these results are doubtful; see the notes after them.", "values": {"sites": {"Ni": {"Vzz_1e21_V_per_m2": -2.75, "asymmetry": 0.75, "Vzz_axis": "along a", "isotope": "61Ni", "quadrupole_coupling_size_MHz": 10.8, "highest_NQR_line_MHz": 5.86}, "Ta": {"Vzz_1e21_V_per_m2": -8.19, "asymmetry": 0.52, "isotope": "181Ta", "quadrupole_coupling_size_MHz": 627, "highest_NQR_line_MHz": 131}, "Se1": {"Vzz_1e21_V_per_m2": 9.54, "asymmetry": 0.52}, "Se2": {"Vzz_1e21_V_per_m2": 13.1, "asymmetry": 0.41}, "Se3": {"Vzz_1e21_V_per_m2": -5.68, "asymmetry": 0.61}}}, "structure": {"cell": {"a": 3.497, "b": 12.941, "c": 15.649}, "sites": [["Ni", "4c", 0, 0.2035, 0.25], ["Ta", "8f", 0, 0.2777, 0.611], ["Se", "4c", 0, 0.8265, 0.25], ["Se", "8f", 0, 0.0834, 0.1393], ["Se", "8f", 0, 0.3532, 0.0487]], "relaxed_in": "r²SCAN+rVV10", "starting_structure": "a calculated one from the Materials Project"}, "ground_state": {"method": "r²SCAN+rVV10", "program": "our DFT code", "energy_above_hull_meV_per_atom": 0, "magnetic_order": "none"}, "notes_on_the_results": {"notes": ["At Ni, a coarser mesh of k-points changes the gradient by 5%.", "By Löwdin's projections, Ni's d orbitals hold 8.84 electrons, and dxy + dx²−y² − (dxz + dyz)/2 − dz² is −0.12, with z along the axis of Vzz. These counts move charge from anions to cations, so they compare only between sites with like neighbours, and to about 0.03 electron. A positive imbalance makes Vzz more positive, but uneven p orbitals, which aren't counted, often outweigh it.", "At Ta, Se1, Se2 and Se3, a coarser mesh of k-points may change the gradient by up to a quarter, or by 0.04 × 10²¹ V/m² where it is small.", "The remaining notes are on the crystal's structure and ground state.", "The ground state's bands, in r²SCAN+rVV10, touch or overlap only slightly, and that functional can close a real gap."]}, "run_times": {"this_property": ["Our DFT code, r²SCAN+rVV10 single point with electric field gradients, 2 runs (16 atoms): 26 s (324 k-points) and 31 s (576 k-points) on 16 vCPUs (AMD EPYC).", "Our DFT code, r²SCAN+rVV10 single point (16 atoms, 324 k-points): 23 s on 16 vCPUs (AMD EPYC).", "Together these used 21 vCPU-minutes."]}}